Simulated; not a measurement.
{"material": "amorphous Zr₄₇Si₂₉Y₂₄ oxide", "nominal_atomic_percent": {"O": 65.28, "Si": 10.07, "Y": 8.33, "Zr": 16.32}, "how_its_cells_were_made": "The learned potential PET-MAD-S 1.6 cooled 6 melts of about 98 atoms (starting temperature 4100 to 4400 K) at 90 to 97 K/ps, with its pressure corrected to DFT's, to 45% of their starting temperature, and then to 300 K in a few ps. VASP, in r²SCAN+rVV10 without spin, then relaxed each glass's atoms and volume at 0 K. Springs kept the hot anions from pairing. So fast a quench leaves more disorder than a real glass has, and the composition may really crystallise or unmix.", "cell": "Number 6 of 6. One cell's values scatter about the glass's.", "atoms_in_the_cell": {"O": 64, "Si": 10, "Y": 8, "Zr": 16}, "structure": {"method": "A learned potential's quench, last relaxed in r²SCAN+rVV10 by our DFT code.", "cubic_cell_side_angstrom": 10.868, "positions_angstrom": {"O": [[7.79, 2.55, 5.28], [6.01, 2.19, 10.64], [2.07, 9.72, 8.91], [7.69, 0.35, 9.75], [1.82, 9.0, 0.67], [7.32, 5.34, 3.33], [9.65, 10.03, 10.55], [4.02, 9.19, 2.56], [0.07, 4.36, 10.65], [0.03, 7.08, 1.23], [4.84, 0.41, 9.17], [10.63, 7.42, 8.87], [3.48, 10.24, 6.46], [9.08, 2.46, 0.2], [0.16, 6.31, 4.31], [0.69, 9.12, 6.57], [0.03, 0.24, 8.45], [2.48, 2.28, 8.08], [8.38, 5.86, 0.52], [9.65, 4.3, 5.35], [7.75, 10.71, 3.42], [9.32, 1.79, 2.77], [4.35, 0.67, 4.15], [2.12, 6.74, 10.32], [1.77, 2.33, 3.27], [7.76, 9.31, 5.72], [4.75, 5.63, 6.99], [7.14, 8.68, 10.23], [3.97, 7.82, 8.45], [1.32, 9.97, 3.87], [5.36, 9.37, 4.94], [5.1, 7.03, 3.14], [3.54, 2.86, 5.26], [4.02, 1.97, 1.75], [9.86, 4.4, 2.53], [9.96, 8.65, 3.59], [8.3, 1.31, 7.41], [5.03, 3.11, 8.34], [2.97, 3.67, 10.56], [7.1, 4.76, 6.89], [8.47, 9.24, 8.18], [2.46, 7.37, 5.76], [7.39, 7.9, 2.05], [2.57, 6.92, 2.04], [0.5, 0.37, 1.65], [1.41, 4.09, 5.35], [6.15, 5.89, 9.32], [4.77, 4.54, 3.62], [6.01, 10.43, 1.37], [10.36, 3.06, 8.18], [9.07, 5.32, 8.41], [9.12, 7.24, 6.6], [2.89, 0.32, 0.14], [6.67, 2.64, 2.75], [7.87, 3.08, 8.96], [1.37, 1.43, 5.74], [0.31, 5.83, 6.9], [5.86, 0.71, 6.4], [4.64, 7.65, 0.54], [2.5, 4.98, 8.3], [5.62, 5.38, 1.2], [9.88, 0.35, 5.13], [6.63, 7.41, 7.2], [0.64, 1.78, 10.32]], "Si": [[6.23, 5.84, 7.68], [5.77, 5.5, 2.83], [9.95, 6.51, 7.79], [4.0, 7.67, 2.08], [1.5, 7.4, 0.81], [1.94, 2.62, 4.84], [8.28, 9.67, 9.72], [4.72, 10.76, 5.54], [0.18, 5.14, 5.4], [7.98, 8.33, 6.93]], "Y": [[1.78, 7.5, 8.09], [4.02, 9.42, 9.99], [9.38, 6.65, 2.59], [4.43, 7.84, 6.29], [0.13, 2.71, 1.56], [7.4, 1.22, 1.23], [2.67, 0.11, 2.41], [3.94, 5.62, 10.1]], "Zr": [[1.31, 3.51, 9.23], [9.52, 1.49, 9.22], [6.34, 1.56, 8.54], [7.98, 0.45, 5.5], [8.43, 3.5, 3.58], [1.52, 10.87, 7.12], [0.88, 8.26, 4.8], [3.65, 3.76, 7.13], [4.06, 1.94, 10.54], [4.79, 2.57, 3.4], [6.29, 9.36, 2.94], [0.88, 10.55, 10.44], [10.19, 10.61, 3.29], [9.02, 4.39, 10.25], [8.58, 3.47, 6.99], [6.78, 6.98, 0.32]]}}, "density": {"method": "The volume that VASP's r²SCAN+rVV10 gave after the learned potential's quench.", "known_error": "It was 4% from the measured density (root mean square) in 45 oxide glasses and dense films.", "g_per_cm3": 4.5}, "thermal_conductivity": {"method": "Calculated by the harmonic theory of Allen and Feldman, in r²SCAN+rVV10 without spin, by our plane-wave PAW DFT code. That relaxed the cell's atoms again at its volume, to 0.003 eV/Å, and found its force constants by perturbation theory, at 500 eV and Γ. They were interpolated to 4×4×4 wavevectors, with the long-ranged forces of the Born charges. A mode's diffusivity sums its couplings to the others by the heat flux, and we gave that sum's delta function a Gaussian's standard deviation of 1.2 meV, which is four spacings of the lower half of the modes. The modes have Bose–Einstein statistics, and the structure is frozen at every temperature. Anharmonicity, the long free paths of sound waves, any electrons' heat and a film's interfaces are left out.", "known_error": "It usually reads low, and it failed its check on films. For about 55 bulk oxide glasses at room temperature, it gave a median 0.8 of the measured value, and 0.65 to 1.1 for eight in ten. About a quarter of those were measured as diffusivities, which we multiplied by our own heat capacities. For 19 oxide and nitride films the median was 0.8 too, but that range was 0.5 to 1.6, and it predicted the changes between one laboratory's films no better than assuming none. In–Zn and In–Ga–Zn oxides read 0.45 to 0.75, and no oxide of Hf or Zr could be checked. Other temperatures are nearly unchecked, and the cold values can be much lower still, as Si₃N₄'s was at 100 K.", "at_300_k_w_per_m_k": 0.853, "along_x_y_and_z_at_300_k_w_per_m_k": [0.879, 0.9, 0.78], "by_temperature_w_per_m_k": {"100 K": 0.44, "150 K": 0.604, "200 K": 0.717, "250 K": 0.797, "300 K": 0.853, "400 K": 0.923, "500 K": 0.963, "600 K": 0.987}}, "dielectric_response": {"method": "Perturbation theory in r²SCAN+rVV10 by our DFT code, on a shifted 2×2×2 mesh, with the ions' part from the harmonic modes at Γ. One soft mode can dominate that part in a cell.", "known_error": "These weren't themselves checked against measurements. In 356 oxide cells both constants were a median 2% above those of a method in VASP, whose static constant erred by about 25% against measured oxides. That one was 1.6 to 1.8 times too high for five of nine films with much La or Zr, and only 0.4 to 0.6 of the four highest measured constants, those of Nb₂O₅, SrTa₂O₆, LaLuO₃ and a bismuth borate.", "electronic_dielectric_constant": 3.7, "static_dielectric_constant": 15.9, "mean_born_charges_e": {"O": -2.22, "Si": 3.45, "Y": 3.81, "Zr": 4.84}}, "run_times": ["r²SCAN+rVV10 relaxation, perturbation theory with a field and Allen–Feldman sums in our DFT code (98 atoms): 360 s on 16 vCPUs (AMD EPYC)."]}